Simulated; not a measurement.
{"title": "Cl* + H* → HCl(g), at the two atoms of one dimer (Si–Cl and Si–H) on otherwise H-covered Si(001)-2×1, with one Sn atom in the nearest like top site that isn't bonded to the site", "sort": "recombinative desorption", "process": "epitaxy on Si from the vapour, or its doping, pretreatment or contamination", "equation": "Cl* + H* → HCl(g)", "surface": "H-covered Si(001)-2×1, with one Sn atom in the nearest like top site that isn't bonded to the site: rows of dimers, eight to a cell. Each dangling bond bears H, except at the reacting site. The site is the two atoms of one dimer (Si and Si), of which the first bears Cl and the second H. In the equation, * marks a group on the surface.", "series": [{"series": "recombinative desorption, as a guest atom changes (reaction: Cl* + H* → HCl(g); crystal: Si; face: (001)-2×1; cover of the other sites: H; at the two atoms of one dimer (Si–Cl and Si–H))", "what_changes": "a guest atom", "here": "with one Sn atom in the nearest like top site that isn't bonded to the site"}, {"series": "recombinative desorption, as the reaction changes (crystal: Si; face: (001)-2×1; cover of the other sites: H; site: the two atoms of one dimer; a guest atom: with one Sn atom in the nearest like top site that isn't bonded to the site)", "what_changes": "the reaction", "here": "Cl* + H* → HCl(g), at the two atoms of one dimer (Si–Cl and Si–H)"}, {"series": "recombinative desorption, as the cover of the other sites changes (reaction: Cl* + H* → HCl(g); crystal: Si; face: (001)-2×1; a guest atom: with one Sn atom in the nearest like top site that isn't bonded to the site; at the two atoms of one dimer (Si–Cl and Si–H))", "what_changes": "the cover of the other sites", "here": "H"}, {"series": "recombinative desorption, as the site changes (reaction: Cl* + H* → HCl(g); crystal: Si; face: (001)-2×1; cover of the other sites: H; a guest atom: with one Sn atom in the nearest like top site that isn't bonded to the site)", "what_changes": "the site", "here": "at the two atoms of one dimer (Si–Cl and Si–H)"}], "method": {"slab": "The slab has 7 atomic layers, and was built at the bulk's r²SCAN+rVV10 lattice constants. Its lowest two layers are held, as is the underside's ending of H. The top's reconstruction and cover were chosen, and weren't tested against others. For this record DFT relaxed all but the 64 held atoms of the slab's 160 (SnSi₁₁₁H₄₇Cl), in a periodic cell of 15.37 by 15.37 Å at 90° (2.36 nm²) that is 25 Å high.", "dft": "Plane-wave PAW DFT in our DFT code, with a cutoff of 510 eV (around which the plane waves fade out), the single k-point (0.25, 0.25), Gaussian smearing of 0.02 eV and a dipole correction. Each gas is one molecule in a box, at the same cutoff. Structures were converged on r²SCAN+rVV10's own forces, to 0.03 eV/Å unless a doubt says otherwise, by our optimiser, in which a learned potential only chooses the next point. Each energy is then a single point with a search for lower electronic states, magnetic ones included. The values in HSE06-D3(BJ), rev-vdW-DF2 and RPBE are such single points on r²SCAN+rVV10's structures, and not those methods' own minima or saddles. RPBE has no dispersion term, so can put a state that dispersion binds, as it does a large adsorbed molecule, far too high.", "search": "Paths were searched with the potential PET-MAD (PET-MAD-S 1.6, learned from r²SCAN without spin), with D3(BJ) added. From 3 choices of reacting atoms it relaxed 95 poses with the bonds half made, tried to climb from 3 of them to saddles, and drove the bonds from 10 other starts, and found 8 paths, repeats included. 2 of the lowest paths were then tried in DFT. The record gives one that runs downhill from the gas if there is one, and otherwise the lowest, preferring those without side reactions. A lower path, or another reaction altogether, may exist.", "zero_point_terms": "They are harmonic, from the vibrations of 8 atoms at and around the reacting bonds, with all the others held. Each is for r²SCAN+rVV10's own states, and needn't suit a method whose value is between others."}, "known_errors": ["This sort of step missed our check against measurements. Against 6 measured barriers to the desorption of H₂ from Si, Ge and diamond, and of HCl and HBr from Ge, with zero-point terms added and the lowest of our mechanisms for each, r²SCAN+rVV10 was off by 0.33 eV on average (15% of their mean size), and too high in 4. On the same structures the error was 0.34 eV (15%) in HSE06-D3(BJ), 0.43 eV (19%) in rev-vdW-DF2, 0.49 eV (21%) in RPBE. Of 8 differences over 0.3 eV between those cases, r²SCAN+rVV10 had the right sign in 8, and was off by 0.63 eV (39%) on average. Most of the references rest on desorption peaks with an assumed prefactor, and are uncertain by about 15%. The largest misses, on diamond, are each for one mechanism. ", "In 94 random steps of this kind, a second search with two to four times the tries found a path more than 0.1 eV lower, or one with no barrier, in 6, where barriers averaged 1.0 eV. Six slower ones hadn't ended, and neither search can find a mechanism that wasn't among its routes.", "On our structures, mostly of non-metals, VASP's single points repeated 133 of r²SCAN+rVV10's barriers to 0.008 eV on average (1% of their mean size), and 159 reaction energies to 0.012 eV (1%). A finer k-mesh moved such values by under 0.01 eV on average (under 1%), and by 0.17 eV at most.", "Energies are electronic ones, extrapolated to no smearing, with no zero-point, thermal or entropy terms and no spin–orbit coupling. They hold for this slab and coverage, and the slab's size wasn't varied for this case."], "reacting_bonds": {"site_and_mechanism": "the two groups join and leave", "bonds_to_form": ["Cl160–H159"], "bonds_to_break": ["Si12–H159"], "pairs_that_the_search_drew_together": ["Si11–H159"], "bonds_free_to_break_or_stay": ["Si11–Cl160"]}, "outcome": "No saddle was found. The atoms were dragged into the product's bonding, and fell out of it when they were let go. So as far as it was followed, the step needs only the rise to the products apart. The rest of the way to the gas wasn't calculated.", "values": [{"quantity": "rise with no saddle", "definition": "The energy of the products apart less that of the surface before the step. r²SCAN+rVV10 found no saddle on the way. The other methods didn't test for one.", "eV": {"r²SCAN+rVV10": 3.07, "HSE06-D3(BJ)": 3.03, "rev-vdW-DF2": 2.81, "RPBE": 2.48}, "agreement": "The slab's 3 methods with dispersion span 0.26 eV, or 8% of r²SCAN+rVV10's value.", "zero_point_term_to_add_eV": {"r²SCAN+rVV10": -0.08}}, {"quantity": "reaction energy", "definition": "The energy of the products apart less that of the surface before the step. It's negative where the step releases energy. The surface after is the lowest of 3 relaxed forms.", "eV": {"r²SCAN+rVV10": 3.07, "HSE06-D3(BJ)": 3.03, "rev-vdW-DF2": 2.81, "RPBE": 2.48}, "agreement": "The slab's 3 methods with dispersion agree on the sign, and span 0.26 eV, or 8% of r²SCAN+rVV10's value. RPBE, without dispersion, has the same sign as r²SCAN+rVV10.", "zero_point_term_to_add_eV": {"r²SCAN+rVV10": -0.08}}], "notes": ["HSE06-D3(BJ)'s values are less sure, since the program warned of the surface after the step (dispersion reference change)."], "states": {"about": "All of these are r²SCAN+rVV10's, unless a key names another method. An atom's number is its place in the cell, and a bonded neighbour is any atom within about 1.3 times the sum of the covalent radii, which at a saddle can be a mere contact. Energies count from the surface before the step, with any arriving gas far away. Stiff vibrations are the harmonic ones above 1300 cm⁻¹, of the atoms around the reacting bonds alone. Bader's charges are left out where their basins were doubtful, and on a slab with covalent bonds between like atoms, where their signs can mislead. Löwdin's are on another scale, and are too positive by the electrons that their orbitals miss, as their mean shows. A slab's gap and edges are those of the whole thin slab at its k-points, surface states and underside included, so they aren't the material's own. Those points omit Γ, so they can overstate even the slab's gap, and serve only to compare states. Where a molecule has no bound empty level, its LUMO is a state of its box. The dipole is the whole cell's, and is positive where its positive end is on top.", "in_order": [{"state": "the surface before the step", "is": "a minimum", "energy_eV": 0.0, "lengths_Å": {"Cl160–H159": 3.7, "Si12–H159": 1.49, "Si11–H159": 3.24, "Si11–Cl160": 2.09}, "stiff_vibrations_per_cm": [2162], "bonded_neighbours_Å": {"Si11": "Cl160 2.09, Si27 2.33, Si23 2.33, Si12 2.41", "Si12": "H159 1.49, Si28 2.35, Si24 2.36, Si11 2.41", "H159": "Si12 1.49", "Cl160": "Si11 2.09"}, "loewdin_charges_e": {"Si11": 0.37, "Si12": 0.14, "H159": -0.04, "Cl160": -0.25, "mean of all atoms": 0.04}, "gap_eV": {"r²SCAN+rVV10": 1.98, "HSE06-D3(BJ)": 2.44}, "band_edges_from_the_vacuum_eV": {"r²SCAN+rVV10": {"highest_filled": -5.46, "lowest_empty": -3.48}, "HSE06-D3(BJ)": {"highest_filled": -5.72, "lowest_empty": -3.28}}, "dipole_e_Å": 0.08}, {"state": "the path's start", "is": "a minimum", "energy_eV": 0.0, "lengths_Å": {"Cl160–H159": 3.71, "Si12–H159": 1.49, "Si11–H159": 3.24, "Si11–Cl160": 2.09}}, {"state": "the path's end", "is": "no minimum, but the point to which the atoms were dragged", "energy_eV": 2.9, "lengths_Å": {"Cl160–H159": 1.28, "Si12–H159": 3.31, "Si11–H159": 3.73, "Si11–Cl160": 4.29}}, {"state": "the surface after the step", "is": "a minimum", "bonded_neighbours_Å": {"Si11": "Si12 2.31, Si27 2.31, Si23 2.31", "Si12": "Si11 2.31, Si28 2.38, Si24 2.38"}, "loewdin_charges_e": {"Si11": 0.23, "Si12": -0.15, "mean of all atoms": 0.04}, "gap_eV": {"r²SCAN+rVV10": 1.19, "HSE06-D3(BJ)": 1.58}, "band_edges_from_the_vacuum_eV": {"r²SCAN+rVV10": {"highest_filled": -5.13, "lowest_empty": -3.94}, "HSE06-D3(BJ)": {"highest_filled": -5.32, "lowest_empty": -3.74}}, "dipole_e_Å": 0.15}, {"state": "the leaving gas", "is": "a molecule of HCl", "lengths_Å": {"Cl160–H159": 1.28}, "stiff_vibrations_per_cm": [2970], "bonded_neighbours_Å": {"H159": "Cl160 1.28", "Cl160": "H159 1.28"}, "loewdin_charges_e": {"H159": 0.28, "Cl160": -0.19, "mean of all atoms": 0.05}, "homo_lumo_gap_eV": {"r²SCAN+rVV10": 7.77, "HSE06-D3(BJ)": 8.29}}]}, "structures": {"about": "Positions in Å of the reacting groups and the atoms that hold them, with the vacuum along +z. The slab is periodic in its plane, so two bonded atoms may be printed a cell apart. The minima and saddles are r²SCAN+rVV10's.", "the path's start": "Si11 8.41 7.74 14.95; Si12 10.82 7.70 14.99; Si23 7.76 5.84 13.76; Si24 11.44 5.77 13.78; Si27 7.79 9.65 13.75; Si28 11.43 9.61 13.76; H159 11.31 7.71 16.40; Cl160 7.64 7.73 16.89", "the surface after the step": "Si11 8.77 7.74 14.52; Si12 10.97 7.69 15.20; Si23 7.77 5.81 13.75; Si24 11.44 5.82 13.81; Si27 7.79 9.69 13.76; Si28 11.42 9.57 13.80"}, "run_times": ["relaxations with the learned potential PET-MAD and D3(BJ) (160 atoms): 28 s on 8 vCPUs (AMD EPYC).", "search for the step's paths with the learned potential PET-MAD and D3(BJ) (160 atoms): 3,978 s on 16 vCPUs (AMD EPYC).", "r²SCAN+rVV10 relaxation in our DFT code, with the learned potential PET-MAD choosing the steps, 4 runs (158 to 160 atoms): 82 to 122 s each on 16 vCPUs (AMD EPYC).", "r²SCAN+rVV10 single point in our DFT code, with a search for lower electronic states, 7 runs (158 to 160 atoms): 140 to 435 s each on 16 vCPUs (AMD EPYC, Intel Xeon).", "r²SCAN+rVV10 search for saddles and their ends in our DFT code, with the learned potential PET-MAD choosing the steps (160 atoms): 9,697 s on 16 vCPUs (AMD EPYC).", "r²SCAN+rVV10 relaxation of a molecule in our DFT code, with the learned potential PET-MAD choosing the steps (2 atoms): 20 s on 8 vCPUs (Intel Xeon).", "r²SCAN+rVV10 single point of a molecule in our DFT code, with a search for lower electronic states (2 atoms): 27 s on 8 vCPUs (Intel Xeon).", "rev-vdW-DF2 single point of a molecule in our DFT code, with a search for lower electronic states (2 atoms): 18 s on 8 vCPUs (Intel Xeon).", "RPBE single point of a molecule in our DFT code, with a search for lower electronic states (2 atoms): 11 s on 8 vCPUs (Intel Xeon).", "HSE06-D3(BJ) single point of a molecule in our DFT code, with a search for lower electronic states (2 atoms): 19 s on 8 vCPUs (Intel Xeon).", "rev-vdW-DF2 single point in our DFT code, with a search for lower electronic states, 2 runs (158 to 160 atoms): 98 to 107 s each on 16 vCPUs (AMD EPYC).", "RPBE single point in our DFT code, with a search for lower electronic states, 2 runs (158 to 160 atoms): 75 to 87 s each on 16 vCPUs (AMD EPYC).", "HSE06-D3(BJ) single point in our DFT code, with a search for lower electronic states, 2 runs (158 to 160 atoms): 19 to 25 s each on one H200.", "r²SCAN+rVV10 force constants by finite differences in our DFT code, 2 runs (158 to 160 atoms): 608 to 872 s each on 16 vCPUs (AMD EPYC, Intel Xeon).", "r²SCAN+rVV10 force constants by finite differences in our DFT code (2 atoms): 59 s on 8 vCPUs (Intel Xeon)."]}